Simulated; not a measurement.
{"formula": "LuAl2", "space_group": "Fd-3m", "property": "relaxed structure and ground state", "method": {"name": "PBE", "program": "VASP 6.6.1", "in_general": "The crystal is relaxed with density functional theory in VASP, a plane-wave PAW code, using PBE, a GGA functional, with spin. DFT starts from a learned potential's guess (PET-MAD or PET-OMat) where that lies near the starting structure, and from the starting structure too where the guess goes far. A few collinear magnetic orders are tried wherever a moment survives, and the relaxation keeps the starting symmetry unless such an order lowers it. All this is at 0 K, for perfectly ordered crystals, without zero-point energy, spin–orbit coupling, a Hubbard U or long-range dispersion forces. VASP gives the energies, forces and stresses, and our own optimiser moves the atoms and the cell, with the stress corrected for the finite cutoff."}, "structure": {"origin_choice": 2, "cell": {"a": 7.751}, "sites": [["Lu", "8a", 0.125, 0.125, 0.125], ["Al", "16d", 0.5, 0.5, 0.5]], "relaxed_in": "PBE", "starting_structure": "a calculated one from the Materials Project", "before_relaxation": {"space_group": "Fd-3m", "origin_choice": 2, "cell": {"a": 7.712}, "sites": [["Lu", "8a", 0.125, 0.125, 0.125], ["Al", "16d", 0.5, 0.5, 0.5]]}}, "values": {"volume_Å3_per_atom": 19.4, "density_g_per_cm3": 6.53, "formation_energy_eV_per_atom": -0.482, "band_gap_eV": 0.0, "magnetic_order": "none"}, "notes_on_the_results": {"notes": ["Relaxed LuAl₂: space group Fd-3m, 6 atoms in the primitive cell, 19.40 Å³ per atom, 6.53 g/cm³", "Neighbours: Lu has 12 Al at 3.21 Å and 4 Lu at 3.36 Å. Al has 6 Al at 2.74 Å and 6 Lu at 3.21 Å [icosahedron].", "Formation energy: −0.482 eV per atom, from hcp Lu (space group P6_3/mmc) and fcc Al (space group Fm-3m).", "Magnetism: no moments. No lower state came from starting with parallel spins.", "Band gap (PBE): none, so it is a metal. The density of states at the Fermi level, averaged over about 0.1 eV, is 0.63 per eV per atom."]}, "run_times": {"this_calculation": ["VASP, PBE single point, 4 runs (6 atoms): from 11 s (6×6×6 k-mesh, light settings) to 18 s (6×6×6 k-mesh, spin-polarised, light settings) on 16 vCPUs, summing to 64 s.", "The learned potential PET-OMat, finite-difference Hessian to precondition DFT's relaxation (6 atoms): 10 s on 4 vCPUs (Intel Xeon).", "VASP, PBE relaxation (6 atoms, 6×6×6 k-mesh, 2 steps): 22 s on 16 vCPUs (Intel Xeon).", "VASP, PBE single point with band energies (6 atoms, 7×7×7 k-mesh, bands at 45 k-points): 24 s on 16 vCPUs (AMD EPYC).", "Together these used 30 vCPU-minutes."]}}